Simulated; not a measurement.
{"formula": "Ca3Si2O7", "space_group": "P2_1/c", "property": "dielectric response", "method": {"name": "r²SCAN perturbation theory, at 0 K", "program": "dft", "known_error": "In our tests against measurements, in r²SCAN, electronic permittivities of main-group and closed-shell compounds were typically 4% too high (65 crystals), and static ones under 20 were 4% off (85, mostly measured at room temperature)."}, "notes": ["The indices and the reflectance, at normal incidence, hold well below the gap and above the vibrations, and the polarisability is by Clausius and Mossotti's relation. A single permittivity is a mean over directions, and the single index and the reflectance follow from the mean electronic permittivity. The principal indices are listed lowest first, and the birefringence is their spread.", "Tensors have x along a and y in the plane of a and b, and a Born tensor is that of the atom at its site's listed position, with a row for each direction of the field. An element's sites are numbered in the structure's order.", "The listed frequencies are harmonic, at Γ and transverse, with each degenerate set given once. Stability away from Γ wasn't calculated.", "The remaining notes are on the crystal's structure and ground state.", "The gap in r²SCAN is typically 20 to 30% too narrow, by our tests."], "values": {"static_permittivity": 9.04, "electronic_permittivity": 2.8, "ionic_permittivity": 6.24, "refractive_index": 1.67, "principal_refractive_indices": [1.671, 1.671, 1.679], "birefringence": 0.008, "reflectance_below_the_gap": 0.063, "electronic_polarisability_Å3_per_formula_unit": 14.4, "static_permittivity_tensor": [[10.2, 0, 1.39], [0, 8.4, 0], [1.39, 0, 8.55]], "electronic_permittivity_tensor": [[2.82, 0, 0], [0, 2.79, 0], [0, 0, 2.79]], "born_charges_e": [{"site": "Ca1", "mean": 2.33, "tensor": [[2.28, 0.2, -0.03], [0.25, 2.31, -0.13], [-0.01, -0.09, 2.38]]}, {"site": "Ca2", "mean": 2.4, "tensor": [[2.38, -0.11, -0.1], [-0.16, 2.32, 0.08], [-0.13, 0.05, 2.5]]}, {"site": "Ca3", "mean": 2.38, "tensor": [[2.45, 0.04, -0.03], [0.04, 2.32, 0.23], [-0.03, 0.28, 2.36]]}, {"site": "Si1", "mean": 2.91, "tensor": [[3.05, 0.13, 0.2], [0.01, 2.84, 0], [0.1, -0.01, 2.83]]}, {"site": "Si2", "mean": 2.91, "tensor": [[2.87, -0.06, 0.1], [-0.19, 3.01, 0.13], [0.2, 0.16, 2.84]]}, {"site": "O1", "mean": -1.84, "tensor": [[-1.72, -0.14, -0.05], [-0.2, -2.23, -0.12], [-0.08, -0.11, -1.57]]}, {"site": "O2", "mean": -1.83, "tensor": [[-1.6, -0.14, 0.04], [-0.18, -1.66, 0.09], [0.09, 0.14, -2.22]]}, {"site": "O3", "mean": -1.87, "tensor": [[-2.07, 0.3, 0.43], [0.32, -1.84, -0.01], [0.39, 0.06, -1.71]]}, {"site": "O4", "mean": -1.88, "tensor": [[-2.27, -0.01, -0.84], [-0.01, -1.5, -0.01], [-0.79, -0.01, -1.88]]}, {"site": "O5", "mean": -1.83, "tensor": [[-1.66, -0.19, 0.09], [-0.27, -2.17, 0.28], [0.1, 0.31, -1.66]]}, {"site": "O6", "mean": -1.83, "tensor": [[-1.65, 0.03, -0.08], [0.04, -1.76, -0.25], [-0.07, -0.34, -2.07]]}, {"site": "O7", "mean": -1.84, "tensor": [[-2.08, 0.17, 0.27], [0.14, -1.64, 0.06], [0.22, 0.08, -1.8]]}], "infrared_active_frequencies_cm-1": [62, 107, 125, 130, 131, 132, 146, 148, 153, 156, 168, 173, 175, 183, 185, 188, 204, 210, 229, 232, 234, 246, 251, 253, 259, 265, 266, 282, 285, 287, 294, 311, 322, 323, 331, 346, 351, 362, 365, 416, 416, 451, 452, 459, 466, 474, 509, 523, 524, 528, 533, 553, 555, 654, 683, 847, 847, 909, 914, 937, 943, 948, 956, 957, 963, 982, 984, 998, 1002], "permittivity_that_each_adds": [0.07, 0.89, 0.05, 0.11, 0.16, 0.0, 0.01, 0.16, 0.01, 0.11, 0.0, 0.04, 0.02, 0.21, 0.15, 0.0, 0.27, 0.51, 0.33, 0.13, 0.06, 0.36, 0.04, 0.03, 0.31, 0.0, 0.29, 0.19, 0.04, 0.17, 0.16, 0.01, 0.11, 0.15, 0.0, 0.03, 0.01, 0.0, 0.01, 0.01, 0.06, 0.06, 0.02, 0.27, 0.0, 0.01, 0.0, 0.06, 0.0, 0.05, 0.02, 0.01, 0.01, 0.02, 0.0, 0.07, 0.0, 0.01, 0.02, 0.03, 0.02, 0.04, 0.02, 0.12, 0.03, 0.02, 0.06, 0.01, 0.0], "other_optical_frequencies_cm-1": [72, 95, 116, 118, 129, 138, 140, 143, 156, 164, 164, 170, 175, 185, 186, 194, 199, 211, 212, 221, 222, 222, 227, 242, 244, 249, 250, 257, 269, 271, 279, 283, 290, 297, 313, 318, 337, 345, 349, 355, 369, 372, 395, 410, 446, 448, 468, 475, 476, 498, 504, 524, 541, 547, 550, 552, 664, 670, 849, 854, 895, 903, 945, 952, 953, 965, 966, 974, 989, 1010, 1014, 1050], "highest_polar_longitudinal_frequency_cm-1": 1057}, "measured": ["Measured: refractive index 1.644 (rankinite, at 589 nm, biaxial crystal).", "Measured: size of the birefringence 0.009 (rankinite, single crystal, at 589 nm)."], "structure": {"cell": {"a": 7.859, "b": 8.89, "c": 10.56, "beta": 119.5}, "sites": [["Ca", "4e", 0.2094, 0.0751, 0.1684], ["Ca", "4e", 0.285, 0.0929, 0.8411], ["Ca", "4e", 0.2896, 0.5587, 0.0089], ["Si", "4e", 0.0161, 0.2156, 0.4102], ["Si", "4e", 0.4324, 0.734, 0.296], ["O", "4e", 0.0266, 0.1036, 0.9015], ["O", "4e", 0.0671, 0.163, 0.5729], ["O", "4e", 0.1568, 0.1415, 0.3569], ["O", "4e", 0.21, 0.6542, 0.2029], ["O", "4e", 0.4213, 0.6021, 0.857], ["O", "4e", 0.451, 0.1021, 0.089], ["O", "4e", 0.4924, 0.2391, 0.3217]], "relaxed_in": "r²SCAN", "starting_structure": "a measured one from the Crystallography Open Database"}, "ground_state": {"method": "r²SCAN", "program": "dft", "energy_above_hull_meV_per_atom": 5, "magnetic_order": "none"}, "notes_on_the_results": {"notes": ["Of the 6.24 that the ions add to the mean permittivity, 0.89 comes from the vibration at 107 cm⁻¹ (kinetic energy 49% O and 48% Ca) and 0.51 from that at 210 cm⁻¹ (56% Ca and 41% O). The polar vibrations' mean frequency, weighted by what each adds and taken over inverse squares, is 186 cm⁻¹. That leaves out those under 107 cm⁻¹, which together add only 0.07.", "The lowest optical vibration's kinetic energy is 57% O and 38% Ca, and the highest one's 54% O and 46% Si.", "The structure's symmetry forbids piezoelectricity."]}, "run_times": {"this_property": ["r²SCAN DFPT Γ-point phonons, permittivity and Born charges with their ground state (48 atoms, 16 k-points): 25 min on 16 vCPUs (AMD EPYC)."]}}